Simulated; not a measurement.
{"formula": "Sr3SbAs2", "space_group": "P-62m", "property": "Bader charges", "method": {"name": "r²SCAN+rVV10, with Bader's analysis of the density", "program": "our DFT code", "known_error": "In our tests on over 100 crystals, our DFT code's and VASP's mean charges of an element differed by 0.01 e in the median, and by about 0.3 e at most, in perchlorates, where our DFT code's match a calculation with all the electrons."}, "notes": ["A Bader charge is not an oxidation state: in a salt it's usually smaller, and in an alloy it also counts how the atoms share the space.", "Our own script averages the atoms' charges, and gives any maximum of the density on a bond between two like atoms of a non-metal or metalloid to those atoms.", "The values leave out spin–orbit coupling."], "caution": "The crystal's structure or ground state is in some doubt; see the notes after the results.", "structure": {"cell": {"a": 8.464, "c": 6.338}, "sites": [["Sr", "3f", 0.33, 0, 0], ["Sr", "3g", 0.6367, 0, 0.5], ["Sb", "2e", 0, 0, 0.2763], ["As", "4h", "1/3", "2/3", 0.2057]], "relaxed_in": "r²SCAN+rVV10", "starting_structure": "a calculated one from the Open Quantum Materials Database"}, "values": {"mean_charges_e": {"Sr": 1.41, "Sb": -1.38, "As": -1.42}, "mean_basin_volumes_Å3": {"Sr": 21.4, "Sb": 48.8, "As": 41.7}}, "ground_state": {"method": "r²SCAN+rVV10", "program": "our DFT code", "energy_above_hull_meV_per_atom": 21, "magnetic_order": "none"}, "notes_on_the_results": {"notes": ["The remaining notes are on the crystal's structure and ground state.", "In r²SCAN+rVV10, a gap as narrow as this crystal's is often half the real one, or less."]}, "run_times": {"this_property": ["Our DFT code, r²SCAN+rVV10 single point with Bader charges (12 atoms, 288 k-points): 17 s on 16 vCPUs (AMD EPYC)."]}}